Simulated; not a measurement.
{"formula": "Y3PbC", "space_group": "Pm-3m", "property": "electric field gradients and quadrupole couplings", "method": {"name": "r²SCAN", "program": "dft", "known_error": "In our tests on 74 crystals, 83 quadrupole couplings of various elements lay typically 10% from the measured ones, and within 25% four times in five, though small ones can be far off."}, "notes": ["The gradients are for atoms at rest. Vzz is the tensor's principal value of largest size.", "Spin–orbit coupling is left out, which can move the gradients at and beside Pb. In our tests it moved some heavy elements' by next to nothing, and Bi's in Bi₂Se₃ by over half."], "structure": {"cell": {"a": 4.908}, "sites": [["Y", "3c", 0, 0.5, 0.5], ["Pb", "1a", 0, 0, 0], ["C", "1b", 0.5, 0.5, 0.5]], "relaxed_in": "r²SCAN", "starting_structure": "a calculated one from the Materials Project"}, "values": {"sites": {"Y": {"Vzz_1e21_V_per_m2": -24.5, "asymmetry": 0.0, "Vzz_axis": "along ⟨100⟩ (towards a neighbouring C)"}, "Pb": {"Vzz_1e21_V_per_m2": 0.0}, "C": {"Vzz_1e21_V_per_m2": 0.0}}}, "ground_state": {"method": "r²SCAN", "program": "dft", "energy_above_hull_meV_per_atom": 0, "magnetic_order": "none"}, "notes_on_the_results": {"notes": ["Among the atoms of Y, Vzz lies along 3 different directions."]}, "run_times": {"this_property": ["r²SCAN single point with electric field gradients, 2 runs (5 atoms): 7 s (1,458 k-points) and 11 s (3,456 k-points) on 4 vCPUs (AMD EPYC)."]}}